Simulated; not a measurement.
{"formula": "NbV5Fe6", "space_group": "Cmmm", "property": "Bader charges", "method": {"name": "r²SCAN, with Bader's analysis of the density", "program": "our DFT code", "known_error": "In our tests on over 100 crystals, our DFT code's and VASP's mean charges of an element differed by 0.01 e in the median, and by about 0.3 e at most, in perchlorates, where our DFT code's match a calculation with all the electrons."}, "notes": ["A Bader charge is not an oxidation state: in a salt it's usually smaller, and in an alloy it also counts how the atoms share the space.", "Our own script averages the atoms' charges, and gives any maximum of the density on a bond between two like atoms of a non-metal or metalloid to those atoms.", "Electrons between the atoms, as in an electride, count as an atom's unless the density has a maximum there.", "The remaining notes are on the crystal's structure and ground state.", "r²SCAN puts the magnetic metals Cr, Fe and Co too low in energy beside many of their compounds, so one that has been made can seem unstable, most of all where that element is among its competing phases.", "r²SCAN can give a metal moments that are too large, or that the real one lacks, and can choose the wrong order."], "values": {"mean_charges_e": {"Nb": 0.7, "V": 0.8, "Fe": -0.78}, "mean_basin_volumes_Å3": {"Nb": 14.4, "V": 10.8, "Fe": 14.7}}, "structure": {"cell": {"a": 4.187, "b": 12.592, "c": 5.942}, "sites": [["Nb", "2a", 0, 0, 0], ["V", "2d", 0, 0, 0.5], ["V", "4i", 0, 0.3317, 0], ["V", "4j", 0, 0.3333, 0.5], ["Fe", "4l", 0, 0.5, 0.2601], ["Fe", "8n", 0, 0.1703, 0.2546]], "relaxed_in": "r²SCAN", "starting_structure": "a calculated one from the Alexandria database"}, "ground_state": {"method": "r²SCAN", "program": "our DFT code", "energy_above_hull_meV_per_atom": 92, "magnetic_order": "ferrimagnetic"}, "run_times": {"this_property": ["Our DFT code, r²SCAN single point with Bader charges (12 atoms, 560 k-points, spin-polarised): 54 s on 16 vCPUs (AMD EPYC)."]}}